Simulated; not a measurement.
{"formula": "Hf2InC", "space_group": "P6_3/mmc", "property": "sound speeds, the Debye temperature, and rough estimates of the thermal conductivity", "method": {"name": "Christoffel's equation for sound, starting from the crystal as relaxed in r²SCAN", "program": "dft", "run_in": "r²SCAN", "by_quantity": ["Debye temperature, longitudinal speed of sound, transverse speed of sound: r²SCAN, from the elastic constants"], "in_general": "The elastic constants, from strained cells in the ground state's own method, give the speeds and the Debye temperature. Cahill's model gives the conductivity of a glass, and Slack's formula a rough one for the crystal, with no scattering calculated and the anharmonicity guessed from Poisson's ratio. In our test on 51 measured crystals, with r²SCAN's elastic constants, Slack's was typically off by a factor of 2.6, either way. The ground state's own program gives the stresses. Our own scripts fit the elastic constants to them, and apply the published formulas."}, "structure": {"cell": {"a": 3.314, "c": 14.784}, "sites": [["Hf", "4f", "1/3", "2/3", 0.5824], ["In", "2c", "1/3", "2/3", 0.25], ["C", "2a", 0, 0, 0]], "relaxed_in": "r²SCAN", "starting_structure": "a calculated one from the Materials Project"}, "values": {"longitudinal_sound_speed_of_a_polycrystal_in_km/s": 4.9, "shear_sound_speed_of_a_polycrystal_in_km/s": 2.98, "Debye_mean_of_the_sound_speeds_in_km/s": 3.28, "highest_sound_speed_in_any_direction_in_km/s": 5.08, "lowest_sound_speed_in_any_direction_in_km/s": 2.8, "acoustic_impedance_of_a_polycrystal_in_MRayl": 55.9, "Debye_temperature_from_the_elastic_constants_in_K": 376, "least_lattice_thermal_conductivity_at_300_K_by_Cahill's_model_in_W/(m_K)": 0.81, "lattice_thermal_conductivity_at_300_K_by_Slack's_formula_in_W/(m_K)": null}, "notes_on_the_results": {"notes": ["Sound, from the elastic constants by the DFT code's r²SCAN: in a polycrystal 4.90 km/s lengthwise and 2.98 in shear, from a bulk modulus of 139 GPa, a shear modulus of 101 GPa and a density of 11.42 g/cm³. Its acoustic impedance is 55.9 MRayl.", "The three waves' speeds in km/s are 5.08, 3.15 and 2.80 along a; 4.78, 2.80 and 2.80 along c. Over all directions they range from 2.80 to 5.08.", "Debye temperature: 376 K, from a mean speed of 3.28 km/s, which is over the single crystal's directions and weights the slowest waves most.", "Cahill's model gives 0.81 W/(m K) at 300 K for the conductivity that its lattice would have as a glass, which is roughly the least that it could have.", "In r²SCAN it is a metal, whose electrons carry and scatter heat, so Slack's estimate is left out."]}, "run_times": {"this_calculation": ["r²SCAN relaxation in a fixed cell for the elastic constants, 4 runs (8 atoms, 2,000 k-points): from 20 s (3 steps) to 2.8 min (5 steps) on 16 vCPUs (AMD EPYC), summing to 6.1 min."]}}